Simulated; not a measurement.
{"film": "amorphous In–Zn oxide (In:Zn = 5:1)", "defect": "one added H", "method": "Plane-wave PAW DFT in VASP 6.6.1, with the potentials In_d, Ga_d_GW, Zn, O and H, at 450 eV, in a periodic amorphous cell of about 72 metal atoms, made self-consistent at the one k-point (¼, ¼, ¼). Each run begins with a rough one in PBEsol, which in a charged cell gives a BRMIX warning, as it starts from neutral atoms. Every run is a single point at a structure that r²SCAN relaxed in our DFT code, in a cell that a learned potential had quenched. A defect's structure is a minimum from a search about one site. It needn't be the lowest there, nor its charge the stable one. The cell has one defect for about 100 O, and a uniform background cancels any charge. Its O are matched to the perfect film's by the least movement, which also names any vacant site, and a distance from the defect is from the nearest of that site and its H. r²SCAN and LAK are meta-GGAs, and HSE06 is a screened hybrid. A quadrupole coupling, as NMR sees it, is C_Q = eQV_zz/h, where V_zz is the largest principal value in size of the electric field gradient at the nucleus, with the atoms at rest and no spin. η is that tensor's asymmetry, from 0 to 1, and near 1 the sign of C_Q means little. Q is 2.85783 for ²H, −25.58 for ¹⁷O, 772 for ¹¹⁵In, 107 for ⁷¹Ga and 122 for ⁶⁷Zn, in mb (Pyykkö, Mol. Phys. 116, 1328, 2018), the last good to 8%. The cores are frozen, so their polarisation is left out. The atoms described are any H, any hydroxyl's O, the nearest metal to any H on metal and, where electrons are trapped, the nearby metal or pair of metals whose spheres gain most s electrons in r²SCAN. Beside an H, those must also match the metals that hold the electrons in our DFT code. If that leaves no O or no metal, the most changed one is added, which is that within 4 Å whose 1s level the defect moves most, up or down. In, Ga and Zn count as bonded to O within 2.65, 2.35 and 2.5 Å, and to H within 2.45, 2.2 and 2.25, and H to O within 1.3.", "film's_making": "The film is modelled by 7 cubic, periodic and stoichiometric cells of 174 atoms, with no surface and no hydrogen of their own. A learned potential cooled each from a melt, at 30 K/ps from 1,900 to 700 K, at no pressure. Most compositions were cooled more slowly, but those like this one then tend to crystallise. 1 more of this film's cells was dropped for beginning to crystallise. r²SCAN relaxed the cells to zero pressure, though a cube keeps a shear stress of about 1 GPa, and aged them: it put a vacancy (neutral, and +2) or a proton at each O, or a hydride beside each metal atom, relaxed, undid that and relaxed again, and kept any form that was over 0.04 eV lower with no O–O or metal–metal bond. A wider search can still find lower ones. A sputtered or ALD film isn't made so, and its structure may differ.", "known_errors": "Against PySCF's r²SCAN with all electrons in 11 small molecules, the gradients at In, Ga and Zn were on average 10 to 12% too small with the usual potentials, and 2 to 4% with semicore ones, which free the next s and p shells. With either they were about 4% too small at O, and 3% too large at H. In four cells of amorphous InGaZnO₄, semicore potentials raised In's by 10%, Ga's by 9% and Zn's by 4%. No value here is corrected for that. In five defects' cells with the usual potentials, a cutoff of 600 eV or four k-points moved an element's in r²SCAN by under 1% on average. No larger cell was tried, and no second code has repeated a film.", "lab_check": "Against seven measured couplings of Zn, Ga and O in crystalline oxides and hydroxides, r²SCAN's median miss was 20%, which misses our bar of 15%, LAK's 20% and HSE06's 18%. r²SCAN's were 20 to 26% too small at three Ga, 43% at the one Zn, and up to 17% too large at three O. With semicore potentials, which we tried afterwards, its median miss was 18%. We found none at In or H, or in a film.", "series": "Quadrupole couplings: added H atoms in amorphous In–Zn oxide (In:Zn = 5:1)", "cell": {"name": "cell 6, site 158", "atoms_with_no_defect": "In60 Zn12 O102", "side_Å": 13.24, "film's_density_g/cm³": 6.63}, "charge": "+1", "hydrogen_is": "a hydroxyl", "atoms_within_4_Å_of_the_defect_or_described_below,_by_their_numbers_in_this_cell,_xyz_in_Å": "H 174: 0.00 0.00 0.00; O 131: 0.45 0.03 -0.86; O 158: -0.47 -1.20 1.50; O 129: -0.13 1.68 1.50; Zn 62: -2.10 -1.29 0.58; In 54: 1.77 -1.70 -0.74; O 83: -2.64 0.45 0.00; In 25: -1.45 2.31 0.05; In 30: 2.12 1.39 1.43; O 149: 2.70 -0.63 0.99; In 55: 1.83 1.51 -1.93; In 15: -0.62 0.20 3.00; O 92: 0.55 3.06 -1.16; In 22: 0.12 -0.72 -3.29; O 150: 2.23 -0.52 -2.57; O 156: -1.91 -0.90 -2.83; Zn 61: 0.32 -2.85 2.09; O 126: 0.39 -2.66 -2.33; O 130: 1.32 -3.32 0.39; O 75: 1.54 0.45 3.40; In 33: -3.15 0.65 -2.06; O 148: -2.52 -2.85 -0.43; O 172: 3.03 2.34 -0.38; O 142: -2.28 2.53 -1.80; O 161: 0.22 1.40 -3.59", "nuclei": [{"nucleus": "²H of atom 174", "is": "a hydroxyl's H", "neighbours_(and_how_many_O_each_metal_has)": "nearest O at 0.975 and 1.98 Å; its O has In at 2.18 Å (6 O), In at 2.29 Å (6 O), In at 2.56 Å (6 O)", "C_Q_MHz": {"r²SCAN": 0.265, "LAK": 0.264, "HSE06": 0.267}, "η": {"r²SCAN": 0.01, "LAK": 0.01, "HSE06": 0.01}}, {"nucleus": "¹⁷O of atom 131", "is": "a hydroxyl's O", "neighbours_(and_how_many_O_each_metal_has)": "In at 2.18 Å (6 O), In at 2.29 Å (6 O), In at 2.56 Å (6 O); H at 0.975 Å", "from_the_defect_Å": 0.97, "in_the_perfect_film": "In at 2.18 Å (6 O), In at 2.25 Å (6 O), In at 2.25 Å (7 O), In at 2.28 Å (6 O)", "moved_from_there_Å": 0.76, "in_the_perfect_film_in_r²SCAN": {"C_Q_MHz": 1.86, "η": 0.75}, "C_Q_MHz": {"r²SCAN": -5.77, "LAK": -5.99, "HSE06": -5.83}, "η": {"r²SCAN": 0.35, "LAK": 0.3, "HSE06": 0.38}}, {"nucleus": "¹¹⁵In of atom 54", "is": "the most changed metal within 4 Å", "neighbours": "O at 2.03, 2.18, 2.22, 2.24, 2.24 and 2.32 Å; nearest metal In at 3.19 Å", "from_the_defect_Å": 2.56, "in_the_perfect_film": "O at 2.04, 2.18, 2.19, 2.25, 2.39 and 2.42 Å; nearest metal In at 3.28 Å", "moved_from_there_Å": 0.28, "in_the_perfect_film_in_r²SCAN": {"C_Q_MHz": -293, "η": 0.83}, "C_Q_MHz": {"r²SCAN": -247, "LAK": -246, "HSE06": -260}, "η": {"r²SCAN": 0.16, "LAK": 0.15, "HSE06": 0.16}}], "other_atoms_within_4_Å": {"columns": "the atom (and its neighbours), its distance from the defect in Å, C_Q in MHz in the perfect film in r²SCAN, the same here in r²SCAN, LAK and HSE06, and η here in r²SCAN", "rows": ["O 158 (InZn2) 1.98 4.11 3.18 2.94 3.33 0.28", "O 129 (In4) 2.25 3.20 -2.38 -2.26 -2.47 0.40", "Zn 62 (4 O) 2.53 39.0 36.0 36.7 36.7 0.18", "O 83 (In3Zn) 2.68 0.72 -1.24 -1.15 -1.32 0.87", "In 25 (6 O) 2.73 -291 352 351 368 0.87", "In 30 (6 O, was 7 O) 2.91 -272 -244 -244 -258 0.96", "O 149 (In4) 2.94 2.53 3.11 2.94 3.33 0.94", "In 55 (6 O) 3.06 173 -143 -141 -150 0.27", "In 15 (6 O) 3.07 -248 150 149 159 0.70", "O 92 (In4) 3.32 -2.08 -2.06 -1.90 -2.19 0.76", "In 22 (6 O, was 5 O) 3.37 241 224 222 234 0.17", "O 150 (In4) 3.44 -1.51 -2.29 -2.12 -2.45 0.52", "O 156 (In3) 3.53 3.52 3.17 2.92 3.39 0.72", "Zn 61 (4 O) 3.54 18.6 19.3 19.7 19.6 0.23", "O 126 (In4) 3.56 2.13 1.95 1.90 2.04 0.86", "O 130 (In2Zn2) 3.59 -2.88 2.60 2.37 2.79 0.54", "O 75 (In4) 3.76 -2.17 -2.18 -2.01 -2.38 0.86", "In 33 (5 O) 3.82 119 159 158 168 0.49", "O 148 (In3Zn) 3.82 -2.37 -2.50 -2.38 -2.60 0.16", "O 172 (In4) 3.85 2.08 -1.92 -1.89 -1.95 0.38", "O 142 (In3) 3.85 2.35 2.27 2.00 2.51 0.68", "O 161 (In3Zn) 3.86 3.28 -3.12 -2.89 -3.33 0.81"]}, "run_times": ["r²SCAN ground state, with core levels and field gradients, in VASP, 2 runs (174 to 175 atoms): 497 to 717 s each on 16 vCPUs (AMD EPYC, Intel Xeon).", "LAK ground state, with core levels and field gradients, in VASP (175 atoms): 728 s on 16 vCPUs (Intel Xeon).", "HSE06 ground state, with core levels and field gradients, in VASP (175 atoms): 3,214 s on 16 vCPUs (Intel Xeon)."]}